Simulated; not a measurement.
{"formula": "KNbOBr2Cl2", "space_group": "C2", "property": "spin–orbit splittings at the band edges", "method": {"name": "r²SCAN with spin–orbit coupling", "program": "dft", "known_error": "In our tests on 11 semiconductors with no atom heavier than tellurium, r²SCAN's split-off energies were typically 5% under the measured ones (in Carrier and Wei, arXiv:cond-mat/0403409), while its gaps are usually too narrow, and its spin splittings have had only one test against measurement (Sakano et al., arXiv:1205.3005)."}, "notes": ["The bands, and so the gap, were made self-consistent with spin–orbit coupling, with no atom moved.", "Coordinates of k are in the reciprocal axes of the conventional cell.", "The remaining notes are on the crystal's structure and ground state.", "The gap of a halide in r²SCAN+rVV10 is typically 25 to 35% too narrow, by our tests."], "values": {"r²SCAN_gap_without_the_coupling_eV": 2.24, "r²SCAN_gap_with_the_coupling_eV": 2.16, "valence_top_at": "near k = (0.04, 0, −0.12)", "conduction_bottom_at": "zone-boundary point k = (1, 0, 0)", "valence_spin_splitting_meV": 91, "valence_spin_splitting_coefficient_α_eV_Å": 0.64, "conduction_spin_splitting_meV": 0, "conduction_spin_splitting_coefficient_α_eV_Å": "under 0.05"}, "structure": {"cell": {"a": 12.692, "b": 3.994, "c": 7.377, "beta": 107.08}, "sites": [["K", "2a", 0, 0, 0], ["Nb", "2b", 0, 0.4368, 0.5], ["O", "2b", 0, 0.9961, 0.5], ["Br", "4c", 0.1526, 0.5066, 0.8126], ["Cl", "4c", 0.1332, 0.5051, 0.3309]], "relaxed_in": "r²SCAN+rVV10", "starting_structure": "a calculated one from the Open Quantum Materials Database"}, "ground_state": {"method": "r²SCAN+rVV10", "program": "dft", "energy_above_hull_meV_per_atom": 1, "magnetic_order": "none"}, "notes_on_the_results": {"notes": ["Without the coupling, neither edge is a threefold level that lies clear of the other bands, so no split-off energy is given.", "Spins at the valence edge: the band's two branches lie 91 meV apart. The edge lies 0.107 Å⁻¹ from Γ, where time reversal makes them meet, and 34 meV higher than the band there. Near Γ they part by 2αk, with a linear coefficient α of 0.64 eV Å roughly along [1 0 2] and next to nothing across it. The spins keep mostly to one axis, along [2 0 −3]. Their component along it makes up 100% of their squared length, with each direction of k weighted by its splitting squared. Rashba's pattern makes up 55% of the spins' squared length, with the same weights.", "Spins at the conduction edge: the band's two branches lie within 1 meV of each other. Near the zone-boundary point k = (1, 0, 0) they have no splitting that is linear in k, or one with a coefficient under 0.05 eV Å. The fit gives about 0.034, which is too small to be resolved here."]}, "run_times": {"this_property": ["r²SCAN single point, 2 runs (7 atoms): 9 s (60 k-points) and 18 s (225 k-points) on 4 vCPUs (Intel Xeon).", "r²SCAN single point with band energies, 3 runs (7 atoms, 60 k-points): from 11 s (bands at 15 k-points) to 16 s (bands at 88 k-points) on 4 vCPUs (Intel Xeon), summing to 38 s.", "r²SCAN+SOC single point with band energies (7 atoms, 60 k-points, with a search for the band edges over many further k-points): 25 s on 16 vCPUs (Intel Xeon).", "Together these used 11 vCPU-minutes."]}}